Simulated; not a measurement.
{"formula": "SrCoNiP2", "space_group": "I-4m2", "property": "phonon-limited electrical resistivity", "method": {"name": "An attempt at harmonic phonons and their coupling to the electrons by linear response in r²SCAN, without spin–orbit coupling, and then at the Boltzmann equation, whose result our own script scales to the converged plasma energy", "program": "dft", "known_error": "In our tests it gave 0.35 to 1.6 times the measured resistivities of 37 compounds, and typically 0.85 times."}, "notes": ["Spin fluctuations are left out, and if they are strong here they would add to the resistivity.", "The remaining notes are on the crystal's structure and ground state.", "r²SCAN puts the magnetic metals Cr, Fe and Co too low in energy beside many of their compounds, so one that has been made can seem unstable, most of all where that element is among its competing phases.", "r²SCAN can give a metal moments that are too large, or that the real one lacks, and can choose the wrong order."], "caution": "Some of these results are doubtful; see the notes after them.", "structure": {"cell": {"a": 3.803, "c": 11.517}, "sites": [["Sr", "2a", 0, 0, 0], ["Co", "2c", 0, 0.5, 0.25], ["Ni", "2d", 0, 0.5, 0.75], ["P", "4e", 0, 0, 0.3507]], "relaxed_in": "r²SCAN", "starting_structure": "a calculated one from the Alexandria database"}, "values": {"resistivity_300K_microohm_cm": null}, "ground_state": {"method": "r²SCAN", "program": "dft", "energy_above_hull_meV_per_atom": 6, "magnetic_order": "antiferromagnetic", "kind_of_order_is_decided_in_this_method": false}, "notes_on_the_results": {"notes": ["No value is given. The ground state has moments, which a run in PBEsol didn't keep, and this calculation is of the crystal without them.", "The run's numbers follow all the same. They may be far off.", "The DFT code relaxed the crystal again in r²SCAN, where its volume is 0.1% smaller. Linear response gave its harmonic phonons and their coupling to the electrons, on a mesh that stands for a supercell 11 Å wide. The electrons' smearing of 0.4 eV, with which the phonons were calculated, can hide a weak charge-density wave. For the sums over the Fermi surface, the phonons and their coupling were interpolated onto a much denser mesh.", "By the Boltzmann equation, phonons give a perfect crystal 32.5 μΩ cm at 300 K, as the inverse of its mean conductivity. It is 26.7 in the plane of a and b, and 57.9 along c.", "Carriers, in r²SCAN: a plasma energy of 4.62 eV, 0.76 states per eV per atom at the Fermi level, and a root mean square speed of 0.42 × 10⁶ m/s. The plasma energy is a root mean square over directions. It is 5.16 in the plane of a and b, and 3.27 along c.", "Scattering: λ = 0.57, and λ_tr = 0.64 with each collision counted by how much it turns the current. Half of λ_tr comes from phonons under 15.6 meV. The lifetime, by Drude's formula, is 7.06 fs.", "In μΩ cm, the resistivity is 1207 λ_tr over the square of the plasma energy in eV, times 0.94 for how fully 300 K excites the phonons, and times 0.95 for the rest: the current favours the states that scatter least, and the bands change within kT of the Fermi level. With only the temperature and the phonons' excitation changed, as in Ziman's formula, it rises by 0.371% per K at 300 K, and falls to 4.97 μΩ cm at 77 K, where that formula errs high. Half of the resistivity at 77 K comes from phonons under 12.9 meV.", "The mean free path, weighted by the current, is 3.68 nm. A square wire 8 nm wide along b, the best of three directions at right angles, would have 34.1 μΩ cm, if its walls scatter every electron diffusely. Wires in other directions may differ: in our two tests on cubic metals, they gave up to 7% more in NiAl, and about twice as much in ReO₃.", "By Drude's formula, the resistivity is scaled from the plasma energy on the Fermi surface's mesh to the converged one. The mean free path isn't scaled, and its change with the mesh isn't given. With an eighth of the points on the mesh for the Fermi surface, the resistivity comes out within 1%, and the wire's differs by 1%. The full mesh's density of states is within 3% of the converged one. The phonons' own mesh wasn't refined. The phonons were calculated directly at none of the wavevectors that would double the primitive cell, so an instability there could be missed.", "The remaining notes are on the crystal's structure and ground state.", "The magnetic order is undecided, since the lowest states are too close to rank with confidence."]}, "run_times": {"this_property": ["r²SCAN single point, 2 runs (5 atoms): 4 s (100 k-points) and 18 s (972 k-points) on 4 vCPUs (Intel Xeon).", "r²SCAN relaxation (5 atoms, 512 k-points, 4 steps): 10 s on 4 vCPUs (Intel Xeon).", "r²SCAN DFPT electron–phonon coupling with its ground state, Boltzmann resistivity and Eliashberg equations (5 atoms, 9×9×9 k-mesh, 3×3×3 q-mesh, 22×22×22 fine k- and q-mesh): 19 min on 60 vCPUs (Intel Xeon).", "Together these used 19 vCPU-hours."]}}